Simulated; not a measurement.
{"formula": "NaSbS2", "space_group": "C2/c", "property": "the gap and the moments in HISS, a hybrid with two range separations", "method": {"name": "a middle-range hybrid, starting from the crystal as relaxed in r²SCAN", "program": "dft", "run_in": "HISS", "in_general": "HISS has exact exchange only at middle range (Lucero et al., 2012). Spin–orbit coupling and zero-point motion are left out. Allowing for those, in our tests it usually beat HSE06 in main-group semiconductors above 1.5 eV (tetrahedral ones mostly within 0.3), copper and silver halides, and wide-gap ionic crystals, though there it stays too narrow. Narrower gaps were too wide, and transition-metal oxides' by up to 3 eV. The DFT code gives the levels and the moments, and our own scripts find the band edges among them.", "caveats": ["The authors of HISS fitted its three parameters partly to the band gaps of a small set of solids, and this crystal may have been among them.", "It was published in P-1, but has C2/c within 0.1 Å."]}, "notes": ["The DFT code calculated the crystal as relaxed in r²SCAN, with no atom moved, in HISS, which has exact exchange only at middle range, on PBE: at most 36%, where two electrons are 0.8 Å apart, and none where they meet or are far apart."], "structure": {"cell": {"a": 8.285, "b": 8.328, "c": 6.863, "beta": 124.58}, "sites": [["Na", "4e", 0, 0.1343, 0.25], ["Sb", "4e", 0, 0.6015, 0.25], ["S", "8f", 0.2213, 0.4114, 0.2407]], "relaxed_in": "r²SCAN", "starting_structure": "a measured one from the Crystallography Open Database"}, "values": {"band_gap_by_HISS_in_eV": 1.79, "excess_of_the_least_direct_gap_over_the_band_gap_by_HISS_in_eV": 0}, "notes_on_the_results": {"notes": ["Band gap (HISS): 1.79 eV, direct, at the zone-boundary point k = (0, 1, 0). r²SCAN's own gap is 1.20 eV, from the zone-boundary point k = (0, 1, 0) to a point near k = (0.95, 0, −0.56), and its least direct gap is 1.25 eV. Here k is in the reciprocal axes of the conventional cell."]}, "run_times": {"this_calculation": ["HISS single point with band energies (8 atoms, 100 k-points, bands at 5 k-points): 2.3 min on 16 vCPUs (Intel Xeon)."]}}